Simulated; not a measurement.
{"film": "amorphous In–Ga–Zn oxide (In:Ga:Zn = 5:1:6)", "defect": "one H in an oxygen vacancy", "series": "Single H atoms in oxygen vacancies in amorphous In–Ga–Zn oxide (In:Ga:Zn = 5:1:6), from site to site", "method": "Plane-wave PAW DFT in our DFT code, at the one k-point (¼, ¼, ¼) and at the film's own fixed lattice. r²SCAN found the structures, with the middle of a smooth cutoff at 330 eV in the searches and then at 540 eV. HSE06, DD-PBE0 and HISS are single points at those structures, at 510 eV. DD-PBE0 has 1/ε∞ = 0.256 of exact exchange, by the film's calculated ε∞, and HISS is a double range-separated hybrid. An even number of electrons was relaxed without spin, and then tested for a lower magnetic state in r²SCAN, but in the hybrids only at saddles with a narrow gap. \"HSE06, relaxed\" is no single point, but has each structure converged again in HSE06. At each charge DFT relaxed starting structures about the site, and for a full shell that stayed there a learned potential proposed more. The lowest form at the site was taken, which needn't be the lowest in the cell. Where hops were searched, it then settled, step by step, into any lower minimum that it reaches with its electrons kept, either over less than 0.2 eV or, if that minimum is no hop away, by a way no higher than its lowest hop. Values are for the settled form unless they say otherwise. Only forms with the H on metal were searched, and a hydroxyl beside trapped electrons may lie lower. Further electrons count as the defect's if a metal within 4.2 Å of the H has a good share of them, so their trap may be a new bond beside it. Some starts at −1 moved metals or an O by 1 to 3 Å to make room for one, and how fast such a form arises is unknown. The learned potential followed up only the first round of those starts, and only where that gave a new or lower form. A formation energy has the Fermi level at the conduction edge, counts O from ½O₂ and H from ½H₂ at rest, and has Kumagai and Oba's correction for a charge's images. A level (q/q′) is the Fermi level at which those charges tie. Levels are counted from the same method's conduction edge in the perfect cell, with its atoms at rest, so a negative one is in the gap and a positive one in the band. That edge is at Γ, from a 2×2×2 mesh. Electrons that spread over more than a quarter of the atoms are the band's, and give no value. Atoms' shares and charges, lengths and harmonic wavenumbers are r²SCAN's. A free energy adds the ideal gas and three modes for each atom that comes or goes, and no other change in the film's vibrations or edges. To see whether the glass itself had relaxed, each full shell's form was undone, with any missing O put back in the best of up to 25 holes. A form one hop away wasn't, and may include such a gain. It's the end of one of the lowest few hops, and others may end lower. In, Ga and Zn count as bonded to O within 2.65, 2.35 and 2.5 Å, and to H within 2.45, 2.2 and 2.25. A bond to O is broken or made if it passes that by 0.15 Å on both sides. Coordinates are in Å from the O, the vacant site, the H or the middle of two H.", "film's_making": "The film is modelled by 7 cubic, periodic and stoichiometric cells of 162 atoms, with no surface and no hydrogen of their own. A learned potential cooled each from a melt, at 10 K/ps from 1,900 to 700 K, at no pressure. 1 more of this film's cells was dropped for beginning to crystallise. r²SCAN relaxed the cells to zero pressure, though a cube keeps a shear stress of about 1 GPa, and aged them: it put a vacancy (neutral, and +2) or a proton at each O, or a hydride beside each metal atom, relaxed, undid that and relaxed again, and kept any form that was over 0.04 eV lower with no O–O or metal–metal bond. A wider search can still find lower ones. A sputtered or ALD film isn't made so, and its structure may differ.", "known_errors": "At 34 sites r²SCAN's search was repeated with twice the effort and another seed. Of their 60 forms, 49 kept their energy within 0.05 eV. Seven came out lower, by up to 0.4 eV (about 30% of r²SCAN's gap), and four higher, by up to 0.75. Forms in five compositions were relaxed again in cells eight times as large, in r²SCAN at the lower cutoff and with no new search. Some bare vacancies then gave their electrons to the band, and fell by 0.4 to 1.5 eV (30% of r²SCAN's gap or more), so the small cell can hold forms that a film wouldn't. They were all three neutral ones whose filled level lay within 0.3 eV of the conduction edge, three of 13 from there to 0.7, and seven of nine at +1 within 0.6, but none of 13 deeper forms. With electrons kept at the defect, 39 levels moved by 0.05 eV (root mean square; 4% of that gap), and 81 formation energies by 0.06, but 20 others, in which more than five atoms move over 0.5 Å, by 0.18 (15%). At the same structures, 16 r²SCAN levels differed in VASP by 0.04 eV, and 40 formation energies by 0.07 (root mean squares; 3 and 5% of the gap). From each method's conduction edge, 29 levels lay on average 0.57 eV higher in r²SCAN than in the RPA with G₀W₀'s edge, and 0.40 higher in HSE06 (19 and 14% of G₀W₀'s gap). DD-PBE0's and HISS's differed from the RPA's by 2 and 5% of it (root mean squares), though their gaps are 17% wider. Those tests were made before starts that rearrange the film were added at −1. With about twice the starts, that form's energy then stayed within 0.05 eV at 11 of 16 sites, fell at two, by up to 0.7 eV (about half of r²SCAN's gap), and rose at three, by up to 0.5. In cells eight times as large, 20 forms with two electrons trapped beside one H were relaxed again too. Five of the nine whose filled level lay over r²SCAN's conduction edge or within 0.3 eV of it gave them to the band, but none of 11 deeper ones. With their electrons kept, their levels moved by 0.05 eV (root mean square; 3% of r²SCAN's gap). ", "lab_check": "We found no measured thermodynamic level or formation energy of this defect in an amorphous film, so those and their trends with composition are unchecked. In crystalline ZnO, r²SCAN makes H on an O site a shallow donor, as is observed. Five of hydrogen's harmonic wavenumbers in crystalline ZnO and In₂O₃ were 5.3% from measured ones in r²SCAN (root mean square, with the stretches' anharmonicity taken out), which just misses our bar of 5%. This defect's two were 8% low and 5% high. HSE06's gap of amorphous InGaZnO₄ is 21% under measured ones, and DD-PBE0's and HISS's are 8 to 9% over.", "cell": {"atoms": "In30 Ga6 Zn36 O90", "side_Å": 12.66, "film's_density_g/cm³": 6.14}, "site": "cell 1, site 149 (In2Zn2), an O that was chosen at random, apart from its cell's others", "that_O_in_the_perfect_film": {"its_metals_(and_how_many_O_each_has)": "Zn at 2.02 Å (5 O), Zn at 2.03 Å (5 O), In at 2.17 Å (5 O), In at 2.19 Å (5 O)", "Bader_charge_e": -1.28, "electron's_potential_energy_over_the_mean_at_O_eV": 0.15, "atoms_within_3.5_Å_xyz": "O 0.00 0.00 0.00; Zn 0.70 -1.90 0.02; Zn -0.42 -0.05 1.99; In -1.85 -0.62 -0.94; In 1.77 1.02 -0.79; O -2.41 -0.47 1.05; O 2.44 -0.98 -0.78; O -1.18 -2.60 -0.17; O 0.85 0.95 -2.64; Zn -2.05 2.04 0.60; O -2.28 1.47 -1.32; O -0.96 1.84 2.28; O 2.08 2.08 1.06; O 1.33 0.07 3.15; Zn -0.87 1.86 -2.79; O 1.54 -2.69 1.60"}, "cell's_gap_eV": {"r²SCAN": 1.02, "HSE06": 2.11, "DD-PBE0": 2.85, "HISS": 3.02, "HSE06, relaxed": 2.17}, "calculated_static_permittivity_in_the_correction": 13.6, "charges": [{"charge": "+1", "starting_structures": "28", "hydrogen_is": "H on metal", "hydrogen": [{"nearest_O_Å": 2.418, "its_metals": "In at 1.80 Å (4 O), Zn at 1.90 Å (4 O)", "Bader_charge_e": -0.41}], "from_the_chosen_site_Å": 1.21, "film's_change": {"furthest_move": "In by 0.36 Å", "bonds_broken": "1 In–O", "bonds_made": "1 Zn–O"}, "atoms_within_3.5_Å_xyz": "H 0.00 0.00 0.00; In -1.79 -0.16 0.06; Zn 0.72 -1.40 1.06; O 2.35 -0.37 0.41; O 1.11 1.56 -1.59; O -1.13 -2.13 1.00; Zn 2.02 -1.36 -1.30; In 2.21 1.68 0.12; O -2.12 1.99 -0.26; O -2.03 0.30 2.10; Zn -0.69 2.34 -1.69; O 1.33 -2.91 -0.22; O -1.15 0.55 -3.06; Zn -0.42 0.52 3.39", "H's_wavenumbers_cm⁻¹": [1595, 870, 338], "formation_energy_eV": {"r²SCAN": 2.78, "HSE06": 2.74, "DD-PBE0": 3.08, "HISS": 3.35, "HSE06, relaxed": 2.78}, "of_which_the_images'_correction_in_r²SCAN_eV": 0.1, "a_lower_form_one_hop_away": {"hop": "from H on metal to a hydroxyl", "barrier_in_r²SCAN_eV": 0.74, "formation_energy_eV": {"r²SCAN": 2.52, "HSE06": 2.58, "DD-PBE0": 2.99, "HISS": 3.55, "HSE06, relaxed": 2.57}}, "to_add_for_a_free_energy_eV": {"for its O, against 0.2 bar of O₂": {"100 °C": -0.39}, "for its H, against 0.05 bar of H₂": {"100 °C": 0.28, "250 °C": 0.4}, "note": "Those two gases can't be in equilibrium together. In H₂, water sets a far lower potential for O, which wasn't calculated."}}, {"charge": "0", "starting_structures": "12, of which 4 gave electrons to the conduction band", "hydrogen_is": "H on metal", "hydrogen": [{"nearest_O_Å": 2.265, "its_metals": "Zn at 1.60 Å (3 O), Zn at 1.70 Å (4 O)", "Bader_charge_e": -0.43}], "trapped_electrons": {"of_the_highest_filled_level": "In with 4 O has 19% (and gains 0.42 e), In with 5 O has 12% (and gains 0.24 e)", "closest_of_those_metals": "In–In at 3.29 Å, against 3.74 in the perfect film"}, "from_the_chosen_site_Å": 0.78, "film's_change": {"furthest_move": "O by 3.03 Å", "move_over_0.5_Å": "5 O", "bonds_broken": "4 In–O and 3 Zn–O", "bonds_made": "4 In–O and 4 Zn–O"}, "trapped_electrons'_Kohn–Sham_level_eV": {"r²SCAN": -0.21, "HSE06": -0.78, "DD-PBE0": -1.47, "HISS": -1.36, "HSE06, relaxed": -0.8}, "formation_energy_eV": {"r²SCAN": 4.53, "HSE06": 4.48, "DD-PBE0": 4.51, "HISS": 4.94, "HSE06, relaxed": 4.49}}, {"charge": "−1", "starting_structures": "127, of which 80 gave electrons to the conduction band, 11 trapped their charge elsewhere in the film and 1 went to another place or bonding", "hydrogen_is": "H on metal", "hydrogen": [{"nearest_O_Å": 2.484, "its_metals": "Zn at 1.67 Å (4 O), Zn at 1.74 Å (4 O)", "Bader_charge_e": -0.48}], "trapped_electrons": {"of_the_highest_filled_level": "In with 3 O has 25% (and gains 0.82 e), Zn with 3 O has 14% (and gains 0.27 e)", "closest_of_those_metals": "In–Zn at 2.66 Å, against 3.25 in the perfect film"}, "from_the_chosen_site_Å": 0.6, "film's_change": {"furthest_move": "O by 1.22 Å", "move_over_0.5_Å": "2 O and 1 Zn", "bonds_broken": "3 In–O and 1 Zn–O", "bonds_made": "3 In–O and 3 Zn–O"}, "atoms_within_3.5_Å_xyz": "H 0.00 0.00 0.00; Zn -0.65 0.13 1.53; Zn 0.33 -1.66 -0.39; O 1.98 -0.79 -1.28; In 1.66 1.27 -1.41; O -2.63 0.08 0.39; In -2.22 -0.45 -1.64; O 1.14 0.19 2.64; O -1.52 -2.37 -0.67; O 1.83 2.23 0.47; O -1.19 1.99 1.84; O 1.25 -2.57 1.08; O -1.15 -1.55 2.44; Zn -2.53 2.13 0.27; Zn 2.68 1.01 1.82; O 0.71 0.97 -3.21; Zn 2.93 -1.80 0.18", "H's_wavenumbers_cm⁻¹": [1488, 991, 703], "trapped_electrons'_Kohn–Sham_level_eV": {"r²SCAN": -0.07, "HSE06": -0.64, "DD-PBE0": -1.33, "HISS": -1.13, "HSE06, relaxed": -0.77}, "formation_energy_eV": {"r²SCAN": 4.38, "HSE06": 3.97, "DD-PBE0": 3.66, "HISS": 3.89, "HSE06, relaxed": 3.92}, "of_which_the_images'_correction_in_r²SCAN_eV": 0.06, "to_add_for_a_free_energy_eV": {"for its O, against 0.2 bar of O₂": {"100 °C": -0.39}, "for its H, against 0.05 bar of H₂": {"100 °C": 0.31}, "note": "Those two gases can't be in equilibrium together. In H₂, water sets a far lower potential for O, which wasn't calculated."}}], "level_(+1/−1)_from_the_conduction_edge_eV": {"r²SCAN": 0.8, "HSE06": 0.61, "DD-PBE0": 0.29, "HISS": 0.27, "HSE06, relaxed": 0.57}, "that_level_with_the_lower_forms_one_hop_away_eV": {"r²SCAN": 0.93, "HSE06": 0.69, "DD-PBE0": 0.34, "HISS": 0.17, "HSE06, relaxed": 0.67}, "stable_charge_at_the_conduction_edge,_before_any_hop": {"r²SCAN": "+1", "HSE06": "+1", "DD-PBE0": "+1", "HISS": "+1", "HSE06, relaxed": "+1"}, "those_methods_agree_on_it": true, "formation_energy_of_this_site's_vacancy_with_no_H,_before_any_settling_elsewhere,_by_charge_eV": {"+2": {"r²SCAN": 2.5, "HSE06": 2.75, "DD-PBE0": 3.43, "HISS": 3.9, "HSE06, relaxed": 2.85}, "0": {"r²SCAN": 3.32, "HSE06": 3.28, "DD-PBE0": 3.39, "HISS": 4.06, "HSE06, relaxed": 3.23}}, "energy_of_filling_it_from_H₂,_for_each_H,_with_electrons_at_the_conduction_edge_eV": {"from charge 0 to +1": {"r²SCAN": -0.54, "HSE06": -0.54, "DD-PBE0": -0.31, "HISS": -0.71, "HSE06, relaxed": -0.46}, "from charge +2 to +1": {"r²SCAN": 0.28, "HSE06": -0.01, "DD-PBE0": -0.35, "HISS": -0.56, "HSE06, relaxed": -0.08}}, "notes": ["At charge 0, in r²SCAN, the highest filled level lies over the conduction edge or within 0.6 eV of it, so in a larger cell the band may take its electrons.", "At charge −1, in r²SCAN, the highest filled level lies over the conduction edge or within 0.3 eV of it, so in a larger cell the band may take its electrons."], "note_on_the_runs": "A run of rough relaxations has up to four, with the time of all and the steps of the longest.", "run_times": ["rough r²SCAN relaxations of a search, in our DFT code, 15 runs (162 atoms): 39 to 379 s each on 8 vCPUs (AMD EPYC).", "relaxations with a learned potential, and not DFT, 2 runs (162 atoms): 6 to 7 s each on one shared H100.", "rough r²SCAN relaxations of a search, in our DFT code, 64 runs (162 atoms): 89 to 2,273 s each on 4 vCPUs (AMD EPYC, AMD EPYC 9755, Intel Xeon).", "r²SCAN relaxation and single point, in our DFT code, 4 runs (162 atoms): 143 to 581 s each on 8 vCPUs (AMD EPYC, AMD EPYC 9755).", "single points in HSE06, DD-PBE0, HISS, with the search for lower states, in our DFT code (162 atoms): 612 s on 16 vCPUs (AMD EPYC).", "HSE06 relaxation and single point, in our DFT code (162 atoms): 424 s on 16 vCPUs (AMD EPYC).", "single points in HSE06, DD-PBE0, HISS, with the search for lower states, in our DFT code, 2 runs (162 atoms): 35 to 40 s each on one H200.", "HSE06 relaxation and single point, in our DFT code, 2 runs (162 atoms): 20 to 21 s each on one H200.", "r²SCAN force constants by finite differences, in our DFT code, 3 runs (162 atoms): 211 to 245 s each on 8 vCPUs (AMD EPYC, AMD EPYC 9755).", "single points in HSE06, DD-PBE0, HISS, with the search for lower states, in our DFT code, 2 runs (162 atoms): 38 to 128 s each on one H100.", "HSE06 relaxation and single point, in our DFT code, 2 runs (162 atoms): 23 to 55 s each on one H100.", "the molecule O₂ in each method, in our DFT code (2 atoms): 66 s on one H200.", "the molecule H₂ in each method, in our DFT code (2 atoms): 73 s on one H200.", "r²SCAN relaxation and single point, in our DFT code (162 atoms): 11 s on one H100.", "single points in r²SCAN, HSE06, DD-PBE0, HISS, with the search for lower states, in our DFT code (162 atoms): 117 s on one H200.", "single points in HSE06, with the search for lower states, in our DFT code (162 atoms): 35 s on one H200."]}